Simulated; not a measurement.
{"formula": "Cu2ZnSiTe4", "space_group": "I-42m", "property": "relaxed structure and formation energy", "method": {"name": "r²SCAN+rVV10", "program": "dft", "known_error": "On compounds with a large volume per atom in our tests, it missed measured formation enthalpies by 0.06 eV per atom and volumes by 1.7% on average. Its competing phases and elements may have used one too. Put on one zero, their energies agreed within 0.13 meV per atom in nine of ten, but about one magnetic run in fifty ended in another state."}, "notes": ["A learned potential took the relaxation's first steps, and DFT finished it. No distortion of lower symmetry was looked for, except any that an order of spins or orbitals brings, so the crystal may be unstable against one.", "The values with spin–orbit coupling rest on a further run, with no atom moved. All the others leave it out.", "The hull is built from a list of measured and predicted phases of these elements, in the same method. Most of those were relaxed by a learned potential and then loosely by DFT, which in a few left the potential's cell as it was.", "In our tests the cohesive energies of 22 transition metals missed by 0.4 eV per atom on average, and a compound carries its elements' errors in proportion.", "The formation energy is relative to fcc Cu, hcp Zn, diamond Si and trigonal Te.", "Our list of phases has no other structure of this formula, so none was compared.", "r²SCAN+rVV10 puts Cu's and Ag's filled d levels too high, so such a compound's gap is typically 0.6 to 1.1 eV too narrow, and can close.", "With spin–orbit coupling a gap in r²SCAN+rVV10 is usually too narrow, so it needn't be nearer the real one than the gap without."], "caution": "Some of these results are doubtful; see the notes after them.", "values": {"formation_energy_eV_per_atom": -0.206, "energy_above_hull_meV_per_atom": 11, "cohesive_energy_eV_per_atom": 3.3, "band_gap_eV": 0.5, "gap_is_direct": false, "least_direct_gap_eV": 0.6, "density_g_per_cm3": 5.8, "volume_Å3_per_atom": 26.18, "magnetic_order": "none", "formation_energy_with_spin_orbit_eV_per_atom": -0.197, "band_gap_with_spin_orbit_eV": 0.33, "least_direct_gap_with_spin_orbit_eV": 0.43, "dimensions_of_bonding": 3, "is_polar": false, "nearest_neighbours_Å": {"Cu–Te": 2.54, "Si–Te": 2.55, "Zn–Te": 2.66}, "neighbours": {"Cu": "4 Te at 2.54 Å [CuTe₄ tetrahedron]", "Zn": "4 Te at 2.66 Å [ZnTe₄ tetrahedron]", "Si": "4 Te at 2.55 Å [SiTe₄ tetrahedron]", "Te": "2 Cu at 2.54 Å, 1 Si at 2.55 Å and 1 Zn at 2.66 Å"}, "lowest_mixture_of_other_formulas": [{"formula": "Cu3SiTe4", "space_group": "I-42m", "share_of_atoms": 0.621, "formation_energy_eV_per_atom": -0.115, "structure_is_from": "Alexandria"}, {"formula": "ZnTe", "space_group": "F-43m", "share_of_atoms": 0.25, "formation_energy_eV_per_atom": -0.534, "structure_is_from": "the Materials Project"}, {"formula": "Si2Te3", "space_group": "P1", "share_of_atoms": 0.108, "formation_energy_eV_per_atom": -0.097, "structure_is_from": "our own calculations"}, {"formula": "Cu4Si", "space_group": "P2_13", "share_of_atoms": 0.022, "formation_energy_eV_per_atom": -0.088, "structure_is_from": "our own calculations"}], "energy_above_that_mixture_meV_per_atom": 11}, "measured": ["Measured: band gap 1.47 eV (tetragonal).", "Measured: band gap 1.47 eV (stannite, 300 K, direct).", "Measured: density 5.77 g/cm³ (stannite, 300 K, X-ray)."], "structure": {"cell": {"a": 5.947, "c": 11.842}, "sites": [["Cu", "4d", 0, 0.5, 0.25], ["Zn", "2a", 0, 0, 0], ["Si", "2b", 0, 0, 0.5], ["Te", "8i", 0.2422, 0.2422, 0.3703]], "relaxed_in": "r²SCAN+rVV10", "before_relaxation": {"source": "a calculated one from the Materials Project", "space_group": "I-42m", "cell": {"a": 5.977, "c": 11.893}, "sites": [["Cu", "4d", 0, 0.5, 0.25], ["Zn", "2a", 0, 0, 0], ["Si", "2b", 0, 0, 0.5], ["Te", "8i", 0.2419, 0.2419, 0.3704]]}}, "notes_on_the_results": {"notes": ["With a gap as narrow as this crystal's, r²SCAN+rVV10 can put the wrong valley lowest, as it does in Ge.", "Through its 4 Te, Cu shares corners with 4 Cu (Cu–Te–Cu 112°), 4 Zn and 4 Si. Through its 4 Te, Zn shares corners with 8 Cu and 4 Si. Through its 4 Te, Si shares corners with 8 Cu and 4 Zn.", "The relaxed crystal is itself among the listed phases, one from the Materials Project, and the Materials Project or the COD lists a sample in its space group.", "No moments survive from a start with parallel spins.", "The band gap is indirect, from Γ to the zone-boundary point k = (0.5, 0.5, 0). The least direct gap lies at Γ. Here k is in the reciprocal axes of the conventional cell."]}, "run_times": {"relaxation_and_ground_state": ["r²SCAN+rVV10 single point, 4 runs (8 atoms): from 8 s (75 k-points, spin-polarised) to 12 s (256 k-points) on 4 vCPUs (AMD EPYC), summing to 40 s.", "r²SCAN+rVV10 relaxation (8 atoms, 5×5×5 k-mesh, 5 steps): 19 s on 4 vCPUs (Intel Xeon Platinum 8375C).", "r²SCAN+rVV10 single point with band energies, 2 runs (8 atoms, 147 k-points): 13 s (bands at 7 k-points) and 21 s (bands at 70 k-points) on 4 vCPUs.", "r²SCAN+rVV10+SOC single point with band energies (8 atoms, 75 k-points, bands at 8 k-points): 35 s on 4 vCPUs (AMD EPYC).", "r²SCAN+rVV10+SOC single point with band energies (8 atoms, 75 k-points, with a search for the band edges over many further k-points): 22 s on 16 vCPUs (Intel Xeon).", "Together these used 14 vCPU-minutes."]}}